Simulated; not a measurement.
{"formula": "Y11Ni4Al9", "space_group": "Cmmm", "property": "orbital make-up of the electronic states", "method": {"name": "r²SCAN, with Löwdin's projections of the states", "program": "our DFT code", "known_error": "In our tests on 61 crystals, our DFT code and VASP agreed within 0.05 eV on a centre and 1 point on a share nine times in ten, but another choice of orbitals often changes a share by 10 to 60% of itself, and typically moves a centre by 0.1 eV, or by 0.3 for an early metal's d and 0.7 for a metal's p."}, "notes": ["Our DFT code projects the states on free atoms' orbitals, made orthogonal by Löwdin's method, and our own script averages over energy, so counts and shares are approximate.", "A shell's centre is the mean energy of the middle 80% of its filled states, over all its element's atoms, and its marks are the means around their 10% and 90% points. Its count includes its share of the bonds, so a formally empty shell has one too.", "Energies are from the Fermi level, and states are counted down to −12 eV, or −17 for Y 4d and Al 3p. A shell may have gaps between its marks, so its centre is a mean and needn't be a level. Weight in a distant band can pull a mark far out, and the centre too.", "Densities of states are of both spins, and are converged to about 5%, except beside narrow peaks and in dips. Those at the Fermi level are averaged over about 0.1 eV, so beside a steep edge they take in its tail.", "The rest of the states lies in shells that aren't named, such as most elements' outer s, or in no orbital, as between the atoms. Most metals' empty p shells aren't projected on, so their neighbours' counts and shares take in part of that weight.", "The d shell of Y is wide enough to take in part of the neighbours' states, so its weight in the filled states and at the Fermi level can be too high."], "structure": {"cell": {"a": 13.93, "b": 20.941, "c": 3.552}, "sites": [["Y", "2a", 0, 0, 0], ["Y", "4g", 0.3105, 0, 0], ["Y", "4i", 0, 0.1638, 0], ["Y", "4i", 0, 0.3743, 0], ["Y", "8p", 0.2422, 0.1712, 0], ["Ni", "8q", 0.1555, 0.3977, 0.5], ["Al", "2c", 0.5, 0, 0.5], ["Al", "8q", 0.1001, 0.2682, 0.5], ["Al", "8q", 0.1516, 0.0683, 0.5]], "relaxed_in": "r²SCAN", "starting_structure": "a calculated one from the Alexandria database"}, "values": {"filled_shells": {"Y 4d": {"electrons_per_atom": 2.2, "centre_eV": -2.03, "lower_mark_eV": -4.8, "upper_mark_eV": -0.4}, "Ni 3d": {"electrons_per_atom": 8.9, "centre_eV": -2.02, "lower_mark_eV": -2.6, "upper_mark_eV": -1.2}, "Al 3p": {"electrons_per_atom": 2.3, "centre_eV": -2.11, "lower_mark_eV": -4.8, "upper_mark_eV": -0.6}}, "states_at_the_fermi_level_per_eV_per_atom": 0.46, "mean_states_per_eV_per_atom_in_ranges_from_the_fermi_level": {"−1.5 to 0 eV": 0.7, "−0.3 to 0 eV": 0.48, "0 to 0.3 eV": 0.52, "0 to 1.5 eV": 0.59}, "shares_at_the_fermi_level_percent": {"Y 4d": 57, "Al 3p": 22, "Ni 3d": 9, "the rest": 12}, "states_at_the_fermi_level_per_eV_per_atom_of_its_element": {"Y 4d": 0.57, "Ni 3d": 0.25, "Al 3p": 0.28}}, "ground_state": {"method": "r²SCAN", "program": "our DFT code", "energy_above_hull_meV_per_atom": 7, "magnetic_order": "none"}, "notes_on_the_results": {"notes": ["Within 1.5 eV of the Fermi level the density of states, per eV and atom and averaged over about 0.1 eV, is highest (0.98) at −1.35 eV. Within 1.5 eV of the Fermi level it is lowest (0.45) at +0.05 eV."]}, "run_times": {"this_property": ["Our DFT code, r²SCAN single point with density of states (24 atoms, 90 k-points, 684-point k-mesh for the density of states): 77 s on 16 vCPUs (AMD EPYC)."]}}